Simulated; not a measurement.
{"formula": "NaScF4", "space_group": "P3_1", "property": "band gap", "method": {"name": "HSE06, without phonons or spin–orbit coupling, but for the values that name the coupling", "program": "dft"}, "notes": ["HSE06's band edges were sought on its k-mesh, at points where the ground state's bands lie at or near their edges, and where its own levels pointed to a narrower gap. So a place that symmetry doesn't fix is usually taken from those bands, and is only rough.", "Coordinates of k are in the reciprocal axes of the conventional cell."], "structure": {"cell": {"a": 7.469, "c": 9.236}, "sites": [["Na", "3a", 0.0077, 0.1711, 0], ["Na", "3a", 0.1621, 0.499, 0.6997], ["Sc", "3a", 0.0339, 0.6934, 0.0247], ["Sc", "3a", 0.5002, 0.1514, 0.0307], ["F", "3a", 0.018, 0.241, 0.2468], ["F", "3a", 0.1451, 0.462, 0.4539], ["F", "3a", 0.1659, 0.5308, 0.9488], ["F", "3a", 0.1761, 0.0394, 0.4133], ["F", "3a", 0.3423, 0.2554, 0.1505], ["F", "3a", 0.3757, 0.3668, 0.5901], ["F", "3a", 0.498, 0.3708, 0.8939], ["F", "3a", 0.6017, 0.3947, 0.374]], "relaxed_in": "r²SCAN", "starting_structure": "a calculated one from the Materials Cloud three-dimensional crystals database, as copied in the data set Massive Atomic Diversity"}, "values": {"band_gap_eV": 8.83, "gap_type": "indirect, but nearly direct", "valence_top_at": "A", "conduction_bottom_at": "near k = (0, 0, 0.12)", "least_direct_gap_eV": 8.85, "least_direct_gap_at": "near k = (0, 0, 0.12)", "band_gap_with_spin_orbit_eV": 8.82}, "ground_state": {"method": "r²SCAN", "program": "dft", "energy_above_hull_meV_per_atom": 6, "band_gap_eV": 7.0, "magnetic_order": "none"}, "notes_on_the_results": {"notes": ["At their nearest, the two edges' k-points lie 0.26 Å⁻¹ apart.", "The gap with spin–orbit coupling is HSE06's, less the 0.01 eV that the coupling takes from the gap in r²SCAN on this structure.", "The remaining notes are on the crystal's structure and ground state.", "The crystal lies 6 meV per atom above another structure of this formula, in space group P3_1 too but with its atoms arranged differently."], "on_the_method": {"known_error": "In our tests on 19 halides to which it gave over 6 eV, HSE06 was 2 eV narrower than the measured gap on average."}}, "run_times": {"this_property": ["HSE06 single point with band energies (36 atoms, 18 k-points, bands at 3 k-points): 52 s on 16 vCPUs (AMD EPYC).", "r²SCAN+SOC single point with band energies (36 atoms, 18 k-points, with a search for the band edges over many further k-points): 86 s on 16 vCPUs (AMD EPYC).", "Together these used 37 vCPU-minutes.", "Of these, the runs added for a study of the band edges with spin–orbit coupling (methods run: r²SCAN+SOC) used 23 vCPU-minutes.", "A calculation may also rest on runs that weren't added for it."]}}